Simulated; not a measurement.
{"formula": "SrCaMgF6", "space_group": "P-31c", "property": "infrared spectrum", "method": {"name": "r²SCAN, from the harmonic vibrations at Γ and the Born charges", "program": "dft", "known_error": "In our tests of r²SCAN on 200 measured infrared and Raman lines of 41 crystals, half of the frequencies were within 1.6% and nine in ten within 7%, soft ones worst, but no intensity was compared with a measurement."}, "notes": ["By symmetry, the optical modes are 3A1g + 8Eg, seen in Raman spectra alone; 5A2u + 9Eu, seen in infrared spectra alone; and 4A1u + 5A2g, seen in neither.", "Only a few kinds of bond are examined in naming a mode's motion, so it may also stretch others.", "The lines are at their harmonic, transverse frequencies. Stability away from Γ wasn't calculated. Intensities are areas, averaged over directions and for a mole of the formula as it's written. A relative one has the largest as 100, and is null where symmetry forbids the line. Brackets give the direction of the field that is absorbed. Only the main shares of the kinetic energy are given.", "The remaining notes are on the crystal's structure and ground state.", "The gap of a halide in r²SCAN is typically 25 to 35% too narrow, by our tests."], "values": {"infrared_active_lines": 14, "strongest_line_cm-1": 366, "its_intensity_km_per_mol": 719, "total_intensity_km_per_mol": 2233, "highest_polar_longitudinal_frequency_cm-1": 528, "lines": [{"frequency_cm-1": 62, "symmetry": "A2u (∥ c)", "relative_intensity": 12, "raman_active": false, "kinetic_energy": "F 70%, Sr 20%"}, {"frequency_cm-1": 95, "symmetry": "Eu (⊥ c)", "relative_intensity": 2, "raman_active": false, "kinetic_energy": "F 81%, Sr 18%"}, {"frequency_cm-1": 99, "symmetry": "Eg", "relative_intensity": null, "raman_active": true, "kinetic_energy": "F 65%, Ca 23%", "motion": "shifts MgF₆ groups"}, {"frequency_cm-1": 103, "symmetry": "A2g", "relative_intensity": null, "raman_active": false, "kinetic_energy": "F 66%, Ca 25%", "motion": "shifts MgF₆ groups"}, {"frequency_cm-1": 124, "symmetry": "A2g", "relative_intensity": null, "raman_active": false, "kinetic_energy": "F 43%, Ca 43%"}, {"frequency_cm-1": 127, "symmetry": "Eu (⊥ c)", "relative_intensity": 2, "raman_active": false, "kinetic_energy": "Sr 78%, F 20%"}, {"frequency_cm-1": 133, "symmetry": "Eg", "relative_intensity": null, "raman_active": true, "kinetic_energy": "F 97%", "motion": "turns MgF₆ groups"}, {"frequency_cm-1": 154, "symmetry": "A1u", "relative_intensity": null, "raman_active": false, "kinetic_energy": "Sr 92%"}, {"frequency_cm-1": 155, "symmetry": "Eu (⊥ c)", "relative_intensity": 26, "raman_active": false, "kinetic_energy": "Sr 55%, F 39%"}, {"frequency_cm-1": 161, "symmetry": "A2u (∥ c)", "relative_intensity": 0, "raman_active": false, "kinetic_energy": "Ca 50%, Sr 24%, F 19%"}, {"frequency_cm-1": 203, "symmetry": "A1u", "relative_intensity": null, "raman_active": false, "kinetic_energy": "F 100%", "motion": "bends MgF₆ groups"}, {"frequency_cm-1": 209, "symmetry": "Eu (⊥ c)", "relative_intensity": 5, "raman_active": false, "kinetic_energy": "F 71%, Ca 19%", "motion": "bends MgF₆ groups"}, {"frequency_cm-1": 222, "symmetry": "Eg", "relative_intensity": null, "raman_active": true, "kinetic_energy": "F 82%, Ca 16%", "motion": "bends MgF₆ groups"}, {"frequency_cm-1": 229, "symmetry": "A1g", "relative_intensity": null, "raman_active": true, "kinetic_energy": "F 100%", "motion": "bends MgF₆ groups"}, {"frequency_cm-1": 251, "symmetry": "A2g", "relative_intensity": null, "raman_active": false, "kinetic_energy": "F 69%, Mg 31%"}, {"frequency_cm-1": 252, "symmetry": "A2u (∥ c)", "relative_intensity": 7, "raman_active": false, "kinetic_energy": "F 54%, Mg 23%, Sr 22%"}, {"frequency_cm-1": 284, "symmetry": "Eu (⊥ c)", "relative_intensity": 0, "raman_active": false, "kinetic_energy": "F 96%", "motion": "stretches Mg–F antisymmetrically"}, {"frequency_cm-1": 291, "symmetry": "Eg", "relative_intensity": null, "raman_active": true, "kinetic_energy": "F 98%", "motion": "stretches Mg–F antisymmetrically"}, {"frequency_cm-1": 305, "symmetry": "Eg", "relative_intensity": null, "raman_active": true, "kinetic_energy": "F 83%"}, {"frequency_cm-1": 305, "symmetry": "Eu (⊥ c)", "relative_intensity": 29, "raman_active": false, "kinetic_energy": "F 78%"}, {"frequency_cm-1": 320, "symmetry": "Eg", "relative_intensity": null, "raman_active": true, "kinetic_energy": "F 67%, Ca 24%"}, {"frequency_cm-1": 320, "symmetry": "Eu (⊥ c)", "relative_intensity": 6, "raman_active": false, "kinetic_energy": "F 66%, Ca 25%"}, {"frequency_cm-1": 341, "symmetry": "A2u (∥ c)", "relative_intensity": 14, "raman_active": false, "kinetic_energy": "F 75%, Ca 25%"}, {"frequency_cm-1": 350, "symmetry": "A2g", "relative_intensity": null, "raman_active": false, "kinetic_energy": "F 74%, Ca 19%"}, {"frequency_cm-1": 362, "symmetry": "A1g", "relative_intensity": null, "raman_active": true, "kinetic_energy": "F 100%", "motion": "bends MgF₆ groups"}, {"frequency_cm-1": 366, "symmetry": "Eu (⊥ c)", "relative_intensity": 100, "raman_active": false, "kinetic_energy": "F 68%, Ca 18%", "motion": "bends MgF₆ groups"}, {"frequency_cm-1": 369, "symmetry": "Eg", "relative_intensity": null, "raman_active": true, "kinetic_energy": "F 70%, Ca 20%", "motion": "bends MgF₆ groups"}, {"frequency_cm-1": 371, "symmetry": "A1u", "relative_intensity": null, "raman_active": false, "kinetic_energy": "F 99%", "motion": "bends MgF₆ groups"}, {"frequency_cm-1": 401, "symmetry": "A2u (∥ c)", "relative_intensity": 58, "raman_active": false, "kinetic_energy": "Mg 58%, F 39%", "motion": "stretches Mg–F antisymmetrically"}, {"frequency_cm-1": 422, "symmetry": "A1g", "relative_intensity": null, "raman_active": true, "kinetic_energy": "F 100%", "motion": "stretches Mg–F symmetrically"}, {"frequency_cm-1": 426, "symmetry": "Eu (⊥ c)", "relative_intensity": 48, "raman_active": false, "kinetic_energy": "Mg 58%, F 38%", "motion": "stretches Mg–F antisymmetrically"}, {"frequency_cm-1": 428, "symmetry": "A1u", "relative_intensity": null, "raman_active": false, "kinetic_energy": "F 93%", "motion": "stretches Mg–F symmetrically"}, {"frequency_cm-1": 431, "symmetry": "Eg", "relative_intensity": null, "raman_active": true, "kinetic_energy": "Mg 58%, F 38%", "motion": "stretches Mg–F antisymmetrically"}, {"frequency_cm-1": 510, "symmetry": "A2g", "relative_intensity": null, "raman_active": false, "kinetic_energy": "F 48%, Mg 39%", "motion": "stretches Mg–F antisymmetrically"}]}, "structure": {"cell": {"a": 5.596, "c": 10.064}, "sites": [["Sr", "2b", 0, 0, 0], ["Ca", "2c", "1/3", "2/3", 0.25], ["Mg", "2d", "2/3", "1/3", 0.25], ["F", "12i", 0.0335, 0.372, 0.6405]], "relaxed_in": "r²SCAN", "starting_structure": "a calculated one from the Alexandria database"}, "ground_state": {"method": "r²SCAN", "program": "dft", "energy_above_hull_meV_per_atom": 79, "magnetic_order": "none"}, "notes_on_the_results": {"notes": ["The Born charges, as means over directions and each element's atoms, are 2.40 for Sr, 2.27 for Ca, 1.97 for Mg and −1.11 for F. A line's dipole needn't follow from the mean Born charges, since their principal values run from −1.40 to −0.79 for F."]}, "run_times": {"this_property": ["r²SCAN DFPT Γ-point phonons, permittivity and Born charges with their ground state (18 atoms, 48 k-points, further k-points of its own for the field's response): 51 s on 16 vCPUs (Intel Xeon)."]}}